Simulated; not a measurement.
{"formula": "Y2ScGaN", "space_group": "P4/mmm", "property": "electric field gradients and quadrupole couplings", "method": {"name": "r²SCAN", "program": "dft", "known_error": "In our tests on 74 crystals, 83 quadrupole couplings of various elements lay typically 10% from the measured ones, and within 25% four times in five, though small ones can be far off."}, "notes": ["The gradients are for atoms at rest. Vzz is the tensor's principal value of largest size. A coupling is the size of eQVzz/h, for the isotope's tabulated quadrupole moment Q (Stone, IAEA, INDC(NDS)-0833, 2021)."], "caution": "Some of these results are doubtful; see the notes after them.", "values": {"sites": {"Y": {"Vzz_1e21_V_per_m2": -15.1, "asymmetry": 0.02}, "Sc": {"Vzz_1e21_V_per_m2": -10.1, "asymmetry": 0.0, "isotope": "45Sc", "quadrupole_coupling_size_MHz": 53.9, "highest_NQR_line_MHz": 11.5}, "Ga": {"Vzz_1e21_V_per_m2": -2.96, "asymmetry": 0.0, "Vzz_axis": "along c", "isotope": "69Ga", "quadrupole_coupling_size_MHz": 12.2, "highest_NQR_line_MHz": 6.12}, "N": {"Vzz_1e21_V_per_m2": 0.09, "asymmetry": 0.0, "isotope": "14N", "quadrupole_coupling_size_MHz": 0.045, "highest_NQR_line_MHz": 0.034}}}, "structure": {"cell": {"a": 4.733, "c": 4.409}, "sites": [["Y", "2e", 0, 0.5, 0.5], ["Sc", "1a", 0, 0, 0], ["Ga", "1c", 0.5, 0.5, 0], ["N", "1b", 0, 0, 0.5]], "relaxed_in": "r²SCAN", "starting_structure": "a calculated one from the Alexandria database"}, "ground_state": {"method": "r²SCAN", "program": "dft", "energy_above_hull_meV_per_atom": 38, "magnetic_order": "none"}, "notes_on_the_results": {"notes": ["By Löwdin's projections, Ga's p orbital along the axis of Vzz holds 0.94 electrons, and the two across it 0.92 each on average. These counts move charge from anions to cations, so they compare only between sites with like neighbours, and to about 0.03 electron. In our tests an imbalance of under 0.2 electron followed the gradient poorly.", "At Y, Sc and N, a coarser mesh of k-points may change the gradient by up to a quarter, or by 0.04 × 10²¹ V/m² where it is small."]}, "run_times": {"this_property": ["r²SCAN single point with electric field gradients, 2 runs (5 atoms): 14 s (1,936 k-points) and 24 s (3,744 k-points) on 4 vCPUs (AMD EPYC).", "r²SCAN single point (5 atoms, 864 k-points): 10 s on 4 vCPUs (AMD EPYC).", "Together these used 3.2 vCPU-minutes."]}}